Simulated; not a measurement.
{"formula": "C14H16CuN6S2", "space_group": "Cmc2_1", "property": "magnetic ground state among collinear orders", "method": {"name": "r²SCAN+rVV10", "program": "dft", "known_error": "On insulators without a U in our tests, it told rightly whether a magnet has a net moment or is an antiferromagnet in 124 of 135, missed measured ordered moments by 0.4 μB on average, and gave an order to 9 of 22 that really have none. Its competing phases and elements may have used any of our builds. Put on one zero, their energies agreed within 0.13 meV per atom in nine of ten, but about one magnetic run in fifty ended in another state."}, "notes": ["The moments are spins alone, and a site's is that within a sphere whose radius is about 0.4 of its atom's shortest bond.", "A label such as N2 counts that element's sites, in the structure's order.", "Without a U, the gap in r²SCAN+rVV10 of a compound with moments on an open d shell can be several times too narrow."], "caution": "Some of these results are doubtful; see the notes after them.", "structure": {"cell": {"a": 17.821, "b": 14.154, "c": 6.515}, "sites": [["Cu", "4a", 0, 0.1286, 0.0018], ["C", "4a", 0, 0.0816, 0.4944], ["C", "4a", 0, 0.3297, 0.8147], ["C", "8b", 0.12, 0.3597, 0.2045], ["C", "8b", 0.1449, 0.1603, 0.8036], ["C", "8b", 0.157, 0.0864, 0.1169], ["C", "8b", 0.2211, 0.1578, 0.7696], ["C", "8b", 0.2337, 0.083, 0.0989], ["C", "8b", 0.2314, 0.3826, 0.419], ["N", "4a", 0, -0.006, 0.0701], ["N", "4a", 0, 0.258, 0.9049], ["N", "8b", 0.1121, 0.1244, 0.9722], ["N", "8b", 0.1571, 0.3905, 0.3899], ["H", "8b", 0.0605, 0.3737, 0.2212], ["H", "8b", 0.1078, 0.1917, 0.6909], ["H", "8b", 0.1275, 0.2842, 0.1771], ["H", "8b", 0.1238, 0.413, 0.5064], ["H", "8b", 0.1289, 0.0577, 0.2508], ["H", "8b", 0.1404, 0.3988, 0.0702], ["H", "8b", 0.2329, 0.4482, 0.7204], ["H", "8b", 0.2432, 0.1868, 0.6283], ["S", "4a", 0, 0.186, 0.3944], ["S", "4a", 0, 0.4294, 0.6918]], "relaxed_in": "r²SCAN+rVV10", "starting_structure": "a measured one from the Crystallography Open Database"}, "values": {"magnetic_order": "ferromagnetic", "kind_of_order_is_decided_in_this_method": false, "net_moment_μB_per_formula_unit": 1.0, "magnetisation_T": 0.028, "site_moments_μB": {"Cu": 0.65, "N2": 0.04, "N3": 0.06}, "list_of_orders": [{"order": "parallel spins", "energy_meV_per_magnetic_atom": 0}, {"order": "spins opposed in none of the Cu–Cu pairs at 4.88 Å and all at 10.09 Å", "energy_meV_per_magnetic_atom": 0.0}, {"order": "spins opposed in none of the Cu–Cu pairs at 4.88 Å and half at 10.09 Å", "energy_meV_per_magnetic_atom": 0.0}, {"order": "spins opposed in half of the Cu–Cu pairs at 4.88 Å and half at 10.09 Å", "energy_meV_per_magnetic_atom": 1.2}, {"order": "spins opposed in all of the Cu–Cu pairs at 4.88 Å and half at 10.09 Å", "energy_meV_per_magnetic_atom": 2.2}]}, "ground_state": {"method": "r²SCAN+rVV10", "program": "dft", "energy_above_hull_meV_per_atom": 197}, "notes_on_the_results": {"notes": ["By their coarse meshes of k-points, the list's energies can be several meV off.", "The magnetic order is undecided, since the lowest states are too close to rank with confidence. One of them has opposed spins and no net moment, and the values are for another.", "This is the lowest state found from eight collinear starts. The list's distances and energies, per Cu, are from rougher runs with fewer k-points, on the structure relaxed from parallel spins. With the full k-points, and relaxed only where that promised a gain, the best other state lies within 0.1 meV per Cu of it. In the rougher runs, an opposed order at +1.2 meV per Cu has a gap in r²SCAN+rVV10 that is 0.07 eV wider than parallel spins'. The list leaves out further states, from +2.2 up."]}}